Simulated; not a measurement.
{"formula": "NaNi3O6", "space_group": "C2/m", "property": "magnetic ground state among collinear orders", "method": {"name": "r²SCAN+U (U = 2.4 eV on Ni)", "program": "dft", "known_error": "On oxides and halides with a U in our tests, it told rightly whether a magnet has a net moment or is an antiferromagnet in 158 of 184, missed measured ordered moments by 0.3 μB on average, and gave an order to 10 of 11 that really have none. Its competing phases and elements may have used any of our builds. Put on one zero, their energies agreed within 0.13 meV per atom in nine of ten, but about one magnetic run in fifty ended in another state."}, "notes": ["The moments are spins alone, and a site's is that within a sphere whose radius is about 0.4 of its atom's shortest bond.", "A label such as Ni1 counts that element's sites, in the structure's order.", "In our tests on oxides, the gap in r²SCAN with a U missed measured ones by 0.5 eV on average, and was about as often too wide as too narrow."], "caution": "Some of these results are doubtful; see the notes after them.", "structure": {"cell": {"a": 4.914, "b": 8.298, "c": 5.901, "beta": 107.41}, "sites": [["Na", "2a", 0, 0, 0], ["Ni", "2d", 0, 0.5, 0.5], ["Ni", "4h", 0, 0.1661, 0.5], ["O", "4i", 0.2034, 0, 0.6803], ["O", "8j", 0.2326, 0.3334, 0.6691]], "relaxed_in": "r²SCAN+U (U = 2.4 eV on Ni)", "starting_structure": "a calculated one, made by putting other elements into a structure from the Materials Project or the Crystallography Open Database and relaxing it with the learned potential PET-OMat"}, "values": {"magnetic_order": "ferromagnetic", "kind_of_order_is_decided_in_this_method": false, "net_moment_μB_per_formula_unit": 1.0, "magnetisation_T": 0.1, "site_moments_μB": {"Ni1": 0.93, "O1": 0.1, "O2": -0.04}, "list_of_orders": [{"order": "spins opposed in none of the Ni1–Ni1 pairs at 4.82 Å and all at 5.90 Å", "energy_meV_per_magnetic_atom": -0.1}, {"order": "parallel spins", "energy_meV_per_magnetic_atom": 0}, {"order": "spins opposed in half of the Ni1–Ni1 pairs at 4.82 Å and none at 5.90 Å", "energy_meV_per_magnetic_atom": 0.3}, {"order": "spins opposed in half of the Ni1–Ni1 pairs at 4.82 Å and all at 5.90 Å", "energy_meV_per_magnetic_atom": 0.4}, {"order": "spins opposed in all of the Ni1–Ni1 pairs at 4.82 Å and all at 5.90 Å", "energy_meV_per_magnetic_atom": 0.4}]}, "ground_state": {"method": "r²SCAN+U", "program": "dft", "energy_above_hull_meV_per_atom": 21}, "notes_on_the_results": {"notes": ["By their coarse meshes of k-points, the list's energies can be several meV off.", "The lowest orders that were compared lie within 1 meV per magnetic atom of each other, so in this method the crystal would order only below about 10 K, if at all, unless other pairs of spins couple more strongly.", "The magnetic order is undecided, since the lowest states are too close to rank with confidence. One of them has opposed spins and no net moment, and the values are for another.", "No state is clearly lower than this one, of those found from seven collinear starts. The list's distances and energies, per magnetic atom, are from rougher runs with fewer k-points, on the structure relaxed from parallel spins. With the full k-points, and relaxed only where that promised a gain, the best other state lies 0.1 meV per magnetic atom lower. That is so slight that parallel spins are shown by convention. The gap depends on the order: in r²SCAN+U and on the same k-points, another state, with opposed spins and no net moment, has a gap that is 0.09 eV wider. In the rougher runs, an opposed order at +0.4 meV per magnetic atom has a gap in r²SCAN+U that is 0.15 eV wider than parallel spins'. The list leaves out further states, from +0.5 up. The atoms that count as magnetic here are 1/3 of the Ni.", "The electrons with a U may settle in several states, and this is the lowest that a search found in this cell."]}}